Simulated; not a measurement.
{"formula": "Ba6Ge2I3Cl", "space_group": "C2/m", "property": "Bader charges", "method": {"name": "r²SCAN+rVV10, with Bader's analysis of the density", "program": "our DFT code", "known_error": "In our tests on over 100 crystals, our DFT code's and VASP's mean charges of an element differed by 0.01 e in the median, and by about 0.3 e at most, in perchlorates, where our DFT code's match a calculation with all the electrons."}, "notes": ["A Bader charge is not an oxidation state: in a salt it's usually smaller, and in an alloy it also counts how the atoms share the space.", "Our own script averages the atoms' charges, and gives any maximum of the density on a bond between two like atoms of a non-metal or metalloid to those atoms.", "Electrons between the atoms, as in an electride, count as an atom's unless the density has a maximum there.", "The values leave out spin–orbit coupling."], "caution": "The crystal's structure or ground state is in some doubt; see the notes after the results.", "values": {"mean_charges_e": {"Ba": 1.28, "Ge": -2.09, "I": -0.86, "Cl": -0.9}, "mean_basin_volumes_Å3": {"Ba": 31.9, "Ge": 51.9, "I": 55.1, "Cl": 35.9}}, "structure": {"cell": {"a": 21.7, "b": 4.859, "c": 9.844, "beta": 106.99}, "sites": [["Ba", "4i", 0.1641, 0, 0.6064], ["Ba", "4i", 0.1769, 0, 0.054], ["Ba", "4i", 0.4879, 0, 0.2643], ["Ge", "4i", 0.3412, 0, 0.1848], ["I", "2a", 0, 0, 0], ["I", "4i", 0.3381, 0, 0.6744], ["Cl", "2c", 0, 0, 0.5]], "relaxed_in": "r²SCAN+rVV10", "starting_structure": "a calculated one from the Alexandria database"}, "ground_state": {"method": "r²SCAN+rVV10", "program": "our DFT code", "energy_above_hull_meV_per_atom": 42, "magnetic_order": "none"}, "notes_on_the_results": {"notes": ["The remaining notes are on the crystal's structure and ground state.", "The ground state's bands, in r²SCAN+rVV10, touch or overlap only slightly, and that functional can close a real gap."]}, "run_times": {"this_property": ["Our DFT code, r²SCAN+rVV10 single point with Bader charges (12 atoms, 200 k-points): 52 s on 16 vCPUs (Intel Xeon)."]}}